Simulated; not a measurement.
{"formula": "Sc3Fe2Ge3", "space_group": "Cmcm", "property": "magnetic ordering temperature, exchange couplings and magnons", "method": {"name": "r²SCAN linear response, with a classical Monte Carlo", "program": "The DFT code and UppASD 6.0.2"}, "notes": ["The spins are turned slightly, with all the electrons free to relax, and the energy is mapped on E = −Σ J e·e over pairs of unit vectors, so a positive J favours parallel spins.", "The Curie–Weiss temperature is much rougher than an ordering temperature, and can have the wrong sign where couplings compete.", "A coupling's neighbours are the number of such pairs that an atom of its first site has, on average.", "An element's sites are numbered as they come in the structure.", "The remaining notes are on the crystal's structure and ground state.", "r²SCAN puts the magnetic metals Cr, Fe and Co too low in energy beside many of their compounds, so one that has been made can seem unstable, most of all where that element is among its competing phases.", "r²SCAN can give a metal moments that are too large, or that the real one lacks, and can choose the wrong order."], "caution": "Some of these results are doubtful; see the notes after them.", "values": {"neel_temperature_K": 288, "mean_field_temperature_K": 428, "curie_weiss_temperature_K": -183, "model_keeps_the_order": true, "magnon_bandwidth_meV": 169, "fastest_magnon_speed_km_per_s": 52, "slowest_magnon_speed_km_per_s": 36, "mean_spins_with_what_they_induce_μB": {"Fe": 1.67}, "chief_couplings": [{"pair": "Fe–Fe", "distance_Å": 3.1, "neighbours": 2, "spins": "opposed", "J_meV": -37.3}, {"pair": "Fe–Fe", "distance_Å": 4.01, "neighbours": 2, "spins": "parallel", "J_meV": -7.0}, {"pair": "Fe–Fe", "distance_Å": 4.38, "neighbours": 1, "spins": "parallel", "J_meV": 6.6}, {"pair": "Fe–Fe", "distance_Å": 5.05, "neighbours": 1, "spins": "opposed", "J_meV": 11.1}, {"pair": "Fe–Fe", "distance_Å": 5.49, "neighbours": 4, "spins": "parallel", "J_meV": 5.4}, {"pair": "Fe–Fe", "distance_Å": 6.46, "neighbours": 2, "spins": "opposed", "J_meV": -7.4}, {"pair": "Fe–Fe", "distance_Å": 6.46, "neighbours": 2, "spins": "opposed", "J_meV": 5.0}]}, "structure": {"cell": {"a": 4.01, "b": 10.223, "c": 13.331}, "sites": [["Sc", "4c", 0, 0.1424, 0.25], ["Sc", "8f", 0, 0.4195, 0.1136], ["Fe", "8f", 0, 0.2797, 0.5856], ["Ge", "4c", 0, 0.8408, 0.25], ["Ge", "8f", 0, 0.112, 0.0432]], "relaxed_in": "r²SCAN", "starting_structure": "a calculated one from the Open Quantum Materials Database"}, "ground_state": {"method": "r²SCAN", "program": "dft", "energy_above_hull_meV_per_atom": 53, "magnetic_order": "antiferromagnetic"}, "notes_on_the_results": {"notes": ["With all its spins parallel, the crystal lies 26 meV per spin above this order in r²SCAN, which is far less than in the model. So its spins don't follow the model, and none of these values can be relied on.", "In this calculation it is a metal. The moments on Sc1 (0.36 μB) and Sc2 (0.14 μB) count as induced, and not as spins. Induced moments are by Hirshfeld's partitioning.", "All of one atom's couplings add up to: Fe +111 meV. In such a sum each counts as positive where it favours this order. The model fades them out between 12 and 24 Å, and each sum is of the faded ones, though the chief couplings are given whole. Couplings that aren't listed change these sums markedly. In the model, parallel spins lie 79 meV per spin above this order, with the structure held.", "In the model this order is stable against every small turn, so no spiral, canting or other order lies lower.", "Couplings that oppose this order cancel 33% of those that favour it. The Monte Carlo's figure is sensitive to errors in that share.", "The magnons are from linear spin-wave theory without anisotropy. The higher magnons would be broadened by the electrons' spin flips.", "The response is on a k-mesh of 432 points, with a smearing of 0.1 eV.", "A metal's distant couplings converge slowly. In our test on 142 metals of up to 16 atoms, by the force theorem, a k-mesh 1.5 times as fine, with the couplings faded out by 36 Å, changed the mean-field temperature by a median 1%. It changed those stiffnesses and magnon speeds that we would give as values by a median 3%, and one in ten by over 14%, and it reversed the order's stability against small turns in 9 of the metals."]}, "run_times": {"this_property": ["r²SCAN single point (16 atoms, 54 k-points, spin-polarised, light settings): 26 s on 4 vCPUs (AMD EPYC).", "r²SCAN single point with exchange couplings (16 atoms, 432 k-points, spin-polarised): 26 min on 60 vCPUs (Intel Xeon).", "UppASD, classical Heisenberg Monte Carlo temperature scan with the model's ground state and spin waves (4 spins and 1,696 couplings per cell, supercells of some thousands of spins): 6.2 min on 2 vCPUs (AMD EPYC).", "Together these used 27 vCPU-hours."]}}